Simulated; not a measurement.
{"formula": "La6SnSb2Te3", "space_group": "C2/m", "property": "Mössbauer parameters", "of": {"nucleus": "119Sn"}, "method": {"name": "r²SCAN+rVV10", "program": "dft", "known_error": "In our tests its isomer shifts missed 27 measured ones by 0.12 mm/s on average, and its splittings were typically a quarter off, and too large for tin(II)."}, "notes": ["The parameters are for atoms at rest. Velocities are for the γ ray of 23.87 keV. The splitting has the sign of eQVzz, for the excited level's tabulated quadrupole moment Q of −132 mb (Stone, IAEA, INDC(NDS)-0833, 2021).", "The isomer shift is against CaSnO₃ or SnO₂, from the density at the nucleus by a straight line that is fitted to the measured shifts of 27 sites. How well it ranks similar crystals hasn't been tested.", "Spin–orbit coupling is left out, which can move the gradients at and beside Sn, Sb and Te. In our tests it moved some heavy elements' by next to nothing, and Bi's in Bi₂Se₃ by over half."], "structure": {"cell": {"a": 20.069, "b": 4.611, "c": 9.199, "beta": 103.2}, "sites": [["La", "4i", 0.1634, 0, 0.0867], ["La", "4i", 0.1684, 0, 0.5786], ["La", "4i", 0.4986, 0, 0.7574], ["Sn", "2a", 0, 0, 0], ["Sb", "4i", 0.3329, 0, 0.6657], ["Te", "2c", 0, 0, 0.5], ["Te", "4i", 0.3325, 0, 0.1671]], "relaxed_in": "r²SCAN+rVV10", "starting_structure": "a calculated one from the Alexandria database"}, "values": {"sites": {"Sn": {"isomer_shift_mm_per_s": 1.97, "quadrupole_splitting_mm_per_s": -0.12, "Vzz_1e21_V_per_m2": 1.31, "asymmetry": 0.69, "Vzz_axis": "at 57° to its shortest bond (to La)"}}}, "ground_state": {"method": "r²SCAN+rVV10", "program": "dft", "energy_above_hull_meV_per_atom": 5, "magnetic_order": "none"}, "notes_on_the_results": {"notes": ["At Sn, a coarser mesh of k-points changes the quadrupole splitting by 0.02 mm/s.", "By Löwdin's projections, Sn's valence shell holds 1.39 s and 3.25 p electrons, of which the p orbital along the axis of Vzz holds 1.10 electrons, and the two across it 1.08 each on average. These counts move charge from anions to cations, so they compare only between sites with like neighbours, and to about 0.03 electron. In our tests an imbalance of under 0.2 electron followed the gradient poorly. In a few test crystals an s electron was worth about +3.6 mm/s of shift, and a p electron −0.4."]}, "run_times": {"this_property": ["r²SCAN+rVV10 single point with electric field gradients, 2 runs (12 atoms): 25 s (240 k-points) and 54 s (576 k-points) on 16 vCPUs.", "r²SCAN+rVV10 single point (12 atoms, 240 k-points): 34 s on 16 vCPUs (AMD EPYC).", "Together these used 30 vCPU-minutes."]}}